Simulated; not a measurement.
{"formula": "SrCa(SO4)2", "space_group": "P-3m1", "property": "orbital make-up of the electronic states", "method": {"name": "r²SCAN, with Löwdin's projections of the states", "program": "our DFT code", "known_error": "In our tests on 61 crystals, our DFT code and VASP agreed within 0.05 eV on a centre and 1 point on a share nine times in ten, but another choice of orbitals often changes a share by 10 to 60% of itself, and typically moves a centre by 0.1 eV, or by 0.3 for an early metal's d and 0.7 for a metal's p."}, "notes": ["Our DFT code projects the states on free atoms' orbitals, made orthogonal by Löwdin's method, and our own script averages over energy, so counts and shares are approximate.", "A shell's centre is the mean energy of the middle 80% of its filled states, over all its element's atoms, and its marks are the means around their 10% and 90% points. Its count includes its share of the bonds, so a formally empty shell has one too.", "What a shell has below the lowest energy that is counted, as in the 2s bands of N, O and F, is left out, so its count can be short.", "Energies are from the valence-band top, and states are counted down to −12 eV. A shell may have gaps between its marks, so its centre is a mean and needn't be a level. Weight in a distant band can pull a mark far out, and the centre too.", "The shares of the highest filled and the lowest empty state are means over any states that are degenerate with them. Those within 0.3 eV can differ, since a flatter band nearby can outweigh that state.", "The empty d shells of Sr and Ca are projected on for the shares, and not for the counts.", "The d shells of Sr and Ca are wide enough to take in part of the neighbours' states, so their weight in the filled states can be too high.", "The remaining notes are on the crystal's structure and ground state.", "The gap in r²SCAN is typically 20 to 30% too narrow, by our tests."], "caution": "Some of these results are doubtful; see the notes after them.", "values": {"filled_shells": {"S 3p": {"electrons_per_atom": 1.2, "centre_eV": -6.0, "lower_mark_eV": -6.5, "upper_mark_eV": -4.1}, "O 2p": {"electrons_per_atom": 5.0, "centre_eV": -2.7, "lower_mark_eV": -6.5, "upper_mark_eV": -0.4}}, "shares_within_0.3_eV_of_the_valence_band_top_percent": {"O 2p": 98, "the rest": 1}, "shares_within_0.3_eV_of_the_conduction_band_bottom_percent": {"Ca 3d": 34, "Sr 4d": 7, "S 3p": 2, "O 2p": 1, "the rest": 56}, "shares_of_the_highest_filled_state_percent": {"O 2p": 100}, "shares_of_the_lowest_empty_state_percent": {"Ca 3d": 31, "Sr 4d": 7, "S 3p": 2, "the rest": 59}}, "structure": {"cell": {"a": 5.276, "c": 7.378}, "sites": [["Sr", "1a", 0, 0, 0], ["Ca", "1b", 0, 0, 0.5], ["S", "2d", "1/3", "2/3", 0.2139], ["O", "2d", "1/3", "2/3", 0.0147], ["O", "6i", 0.1807, 0.8193, 0.2812]], "relaxed_in": "r²SCAN", "starting_structure": "a calculated one from the Alexandria database"}, "ground_state": {"method": "r²SCAN", "program": "our DFT code", "energy_above_hull_meV_per_atom": 48, "magnetic_order": "none"}, "notes_on_the_results": {"notes": ["The rest of the states lies in shells that aren't named, such as most elements' outer s, or in no orbital, as between the atoms. At the conduction-band bottom it is so large that the named shells are a poor description. Most metals' empty p shells aren't projected on, so their neighbours' counts and shares take in part of that weight."]}, "run_times": {"this_property": ["Our DFT code, r²SCAN single point with density of states, 2 runs (12 atoms, 144 k-points, 1,152-point k-mesh for the density of states): 9 to 10 s each on 16 vCPUs (AMD EPYC).", "Of these, the runs added for the analysis of the shells (methods run: r²SCAN) used 2.7 vCPU-minutes.", "Of these, the runs added for the analysis of the band edges (methods run: r²SCAN) used 2.4 vCPU-minutes.", "A calculation may also rest on runs that weren't added for it."]}}